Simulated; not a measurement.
{"formula": "LaNiIrAs2", "space_group": "P4/nmm", "property": "Bader charges", "method": {"name": "r²SCAN, with Bader's analysis of the density", "program": "our DFT code", "known_error": "In our tests on over 100 crystals, our DFT code's and VASP's mean charges of an element differed by 0.01 e in the median, and by about 0.3 e at most, in perchlorates, where our DFT code's match a calculation with all the electrons."}, "notes": ["Sites are numbered by element in the order of the structure's list, and are given only where an element's atoms differ by 0.05 e or more.", "A Bader charge is not an oxidation state: in a salt it's usually smaller, and in an alloy it also counts how the atoms share the space.", "Our own script averages the atoms' charges, and gives any maximum of the density on a bond between two like atoms of a non-metal or metalloid to those atoms.", "Electrons between the atoms, as in an electride, count as an atom's unless the density has a maximum there.", "The values leave out spin–orbit coupling."], "structure": {"origin_choice": 2, "cell": {"a": 4.338, "c": 9.642}, "sites": [["La", "2c", 0.25, 0.25, 0.2442], ["Ni", "2a", 0.75, 0.25, 0], ["Ir", "2c", 0.25, 0.25, 0.6188], ["As", "2b", 0.75, 0.25, 0.5], ["As", "2c", 0.25, 0.25, 0.8788]], "relaxed_in": "r²SCAN", "starting_structure": "a calculated one, made by putting other elements into a structure from the Materials Project or the Crystallography Open Database and relaxing it with the learned potential PET-OMat"}, "values": {"mean_charges_e": {"La": 1.6, "Ni": -0.1, "Ir": -0.83, "As": -0.33}, "charges_of_unlike_sites_e": {"As1": -0.02, "As2": -0.65}, "mean_basin_volumes_Å3": {"La": 20.6, "Ni": 14.0, "Ir": 20.5, "As": 17.8}}, "ground_state": {"method": "r²SCAN", "program": "our DFT code", "energy_above_hull_meV_per_atom": 8, "magnetic_order": "none"}, "run_times": {"this_property": ["Our DFT code, r²SCAN single point with Bader charges (10 atoms, 486 k-points): 34 s on 4 vCPUs (AMD EPYC)."]}}